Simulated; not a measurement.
{"formula": "YP5", "space_group": "P2_1/m", "property": "dielectric response", "method": {"name": "r²SCAN perturbation theory, at 0 K", "program": "dft", "known_error": "In our tests against measurements, in r²SCAN, electronic permittivities of main-group and closed-shell compounds were typically 4% too high (65 crystals), and static ones under 20 were 4% off (85, mostly measured at room temperature)."}, "notes": ["In our tests on crystals that have gaps under 1.5 eV and no Pb or Bi, the electronic permittivity was up to 40% off.", "The indices and the reflectance, at normal incidence, hold well below the gap and above the vibrations, and the polarisability is by Clausius and Mossotti's relation. A single permittivity is a mean over directions, and the single index and the reflectance follow from the mean electronic permittivity. The principal indices are listed lowest first, and the birefringence is their spread.", "Tensors have x along a and y in the plane of a and b, and a Born tensor is that of the atom at its site's listed position, with a row for each direction of the field. An element's sites are numbered in the structure's order.", "The listed frequencies are harmonic, at Γ and transverse, with each degenerate set given once. Stability away from Γ wasn't calculated."], "caution": "The crystal's structure or ground state is in some doubt; see the notes after the results.", "structure": {"cell": {"a": 4.97, "b": 9.419, "c": 5.367, "beta": 102.24}, "sites": [["Y", "2e", 0.0031, 0.25, 0.3476], ["P", "2e", 0.2811, 0.25, 0.8938], ["P", "4f", 0.288, 0.5287, 0.4035], ["P", "4f", 0.3846, 0.5919, 0.0456]], "relaxed_in": "r²SCAN", "starting_structure": "a calculated one from the Materials Project"}, "values": {"static_permittivity": 13.4, "electronic_permittivity": 11.4, "ionic_permittivity": 2.01, "refractive_index": 3.37, "principal_refractive_indices": [3.283, 3.346, 3.483], "birefringence": 0.2, "reflectance_below_the_gap": 0.294, "electronic_polarisability_Å3_per_formula_unit": 22.7, "static_permittivity_tensor": [[14.5, 0, -0.7], [0, 13.0, 0], [-0.7, 0, 12.6]], "electronic_permittivity_tensor": [[11.3, 0, -0.7], [0, 11.2, 0], [-0.7, 0, 11.6]], "born_charges_e": [{"site": "Y", "mean": 2.69, "tensor": [[3.25, 0, 0.14], [0, 2.65, 0], [0.25, 0, 2.17]]}, {"site": "P1", "mean": -1.06, "tensor": [[-1.2, 0, 0.06], [0, -1.0, 0], [0.53, 0, -0.97]]}, {"site": "P2", "mean": -1.12, "tensor": [[-0.94, -0.24, 0.57], [-0.17, -1.41, -0.32], [0.29, -0.05, -1.02]]}, {"site": "P3", "mean": 0.31, "tensor": [[-0.08, 0.53, -0.67], [0.62, 0.59, 0.28], [-0.68, 0.04, 0.42]]}], "infrared_active_frequencies_cm-1": [114, 132, 146, 157, 158, 196, 208, 218, 240, 258, 279, 423, 435, 473, 477], "permittivity_that_each_adds": [0.03, 0.0, 0.35, 0.63, 0.02, 0.1, 0.09, 0.02, 0.46, 0.01, 0.11, 0.06, 0.0, 0.01, 0.12], "other_optical_frequencies_cm-1": [104, 114, 149, 159, 208, 232, 258, 277, 293, 305, 405, 441, 441, 447, 466, 475, 482, 506], "highest_polar_longitudinal_frequency_cm-1": 484}, "ground_state": {"method": "r²SCAN", "program": "dft", "energy_above_hull_meV_per_atom": 0, "magnetic_order": "none"}, "notes_on_the_results": {"notes": ["Of the 2.01 that the ions add to the mean permittivity, 0.63 comes from the vibration at 157 cm⁻¹ (kinetic energy 61% P and 39% Y), 0.46 from that at 240 cm⁻¹ (70% P and 30% Y) and 0.35 from that at 146 cm⁻¹ (65% P and 35% Y). The polar vibrations' mean frequency, weighted by what each adds and taken over inverse squares, is 184 cm⁻¹.", "The lowest optical vibration's kinetic energy is 89% Y and 11% P, and the highest one's 100% P.", "The structure's symmetry forbids piezoelectricity.", "The remaining notes are on the crystal's structure and ground state.", "In r²SCAN, a gap as narrow as this crystal's is often half the real one, or less."]}, "run_times": {"this_property": ["r²SCAN DFPT Γ-point phonons, permittivity and Born charges with their ground state (12 atoms, 108 k-points, 192-point k-mesh for the field's response in a reduced basis): 3.1 min on 16 vCPUs (AMD EPYC)."]}}